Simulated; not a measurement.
{"material": "amorphous Si₆₅La₃₀Al₅ oxynitride with 19% N", "nominal_atomic_percent": {"Al": 1.88, "La": 11.25, "N": 11.88, "O": 50.62, "Si": 24.38}, "how_its_cells_were_made": "The learned potential PET-MAD-S 1.6 cooled 6 melts of about 100 atoms (starting temperature 3700 to 4100 K) at 82 to 90 K/ps, with its pressure corrected to DFT's, to 45% of their starting temperature, and then to 300 K in a few ps. VASP, in r²SCAN+rVV10 without spin, then relaxed each glass's atoms and volume at 0 K. Springs kept the hot anions from pairing. So fast a quench leaves more disorder than a real glass has, and the composition may really crystallise or unmix.", "cell": "Number 1 of 6. One cell's values scatter about the glass's.", "atoms_in_the_cell": {"Al": 2, "La": 12, "N": 12, "O": 51, "Si": 24}, "structure": {"method": "A learned potential's quench, last relaxed in r²SCAN+rVV10 by our DFT code.", "cubic_cell_side_angstrom": 11.166, "positions_angstrom": {"Al": [[1.41, 1.74, 8.13], [11.09, 9.24, 4.36]], "La": [[9.76, 3.18, 6.63], [6.92, 10.16, 9.2], [6.91, 0.74, 5.0], [9.17, 6.19, 9.03], [6.01, 4.41, 5.42], [2.42, 3.36, 4.35], [4.62, 1.86, 10.4], [3.43, 9.99, 6.41], [3.72, 9.38, 0.28], [10.58, 2.93, 11.03], [6.45, 4.96, 0.24], [7.15, 8.06, 2.87]], "N": [[1.67, 8.93, 4.75], [0.17, 4.8, 9.71], [2.32, 6.04, 10.87], [0.46, 0.99, 9.61], [8.91, 5.4, 6.87], [3.84, 2.61, 2.3], [2.67, 0.81, 0.32], [1.27, 9.57, 7.71], [10.88, 6.41, 0.97], [0.15, 10.89, 3.57], [0.17, 7.52, 9.55], [3.02, 10.29, 2.81]], "O": [[6.78, 1.35, 9.26], [2.86, 5.3, 2.21], [9.45, 2.06, 8.86], [9.6, 4.56, 2.66], [2.45, 5.5, 8.23], [10.25, 9.05, 0.75], [5.17, 0.67, 6.56], [7.12, 7.36, 9.43], [1.42, 8.34, 1.93], [10.25, 9.7, 5.94], [3.99, 3.03, 5.96], [10.31, 8.09, 3.22], [4.12, 5.28, 4.4], [7.29, 2.68, 6.86], [1.75, 3.42, 0.89], [2.82, 8.05, 9.23], [9.05, 10.96, 2.03], [2.53, 0.72, 5.0], [9.01, 4.64, 0.09], [9.15, 0.04, 10.57], [6.13, 2.83, 3.79], [5.33, 9.32, 1.99], [7.34, 6.48, 4.74], [7.13, 4.04, 9.27], [0.12, 0.42, 0.89], [9.91, 10.44, 8.33], [0.27, 0.85, 6.91], [0.05, 3.49, 4.47], [8.09, 9.6, 4.49], [8.78, 2.64, 4.51], [4.21, 4.26, 0.01], [5.56, 0.6, 2.75], [0.91, 3.4, 7.4], [10.17, 2.11, 2.33], [1.48, 9.79, 10.46], [6.36, 6.36, 7.09], [8.37, 8.06, 6.75], [2.26, 3.01, 9.36], [4.94, 10.66, 10.23], [4.75, 6.38, 9.29], [6.24, 2.66, 1.06], [7.62, 9.37, 0.37], [5.44, 6.15, 2.17], [3.02, 1.11, 7.75], [7.82, 10.67, 6.83], [5.35, 8.69, 7.95], [1.58, 1.57, 2.77], [5.17, 9.98, 4.58], [8.14, 6.49, 1.54], [3.58, 7.62, 3.21], [5.08, 2.82, 8.2]], "Si": [[11.14, 10.45, 7.2], [1.82, 0.15, 3.68], [4.07, 6.09, 3.0], [8.54, 9.5, 6.02], [0.59, 6.26, 10.6], [1.23, 0.19, 10.88], [9.93, 3.22, 3.54], [2.84, 4.71, 0.68], [9.43, 5.56, 1.39], [9.99, 0.6, 9.27], [8.99, 10.09, 0.63], [10.99, 7.98, 1.74], [2.53, 2.01, 1.51], [2.37, 8.69, 3.28], [5.87, 7.24, 8.4], [4.74, 10.36, 3.09], [7.88, 6.56, 6.26], [1.47, 4.25, 8.7], [4.28, 1.9, 7.07], [1.26, 8.72, 9.14], [5.46, 2.25, 2.43], [10.5, 0.49, 2.34], [6.79, 2.72, 8.41], [3.12, 6.44, 9.38]]}}, "density": {"method": "The volume that VASP's r²SCAN+rVV10 gave after the learned potential's quench.", "known_error": "It was 4% from the measured density (root mean square) in 45 oxide glasses and dense films.", "g_per_cm3": 4.03}, "thermal_conductivity": {"method": "Calculated by the harmonic theory of Allen and Feldman, in r²SCAN+rVV10 without spin, by our plane-wave PAW DFT code. That relaxed the cell's atoms again at its volume, to 0.003 eV/Å, and found its force constants by perturbation theory, at 500 eV and Γ. They were interpolated to 4×4×4 wavevectors, with the long-ranged forces of the Born charges. A mode's diffusivity sums its couplings to the others by the heat flux, and we gave that sum's delta function a Gaussian's standard deviation of 1.3 meV, which is four spacings of the lower half of the modes. The modes have Bose–Einstein statistics, and the structure is frozen at every temperature. Anharmonicity, the long free paths of sound waves, any electrons' heat and a film's interfaces are left out.", "known_error": "It usually reads low, and it failed its check on films. For about 55 bulk oxide glasses at room temperature, it gave a median 0.8 of the measured value, and 0.65 to 1.1 for eight in ten. About a quarter of those were measured as diffusivities, which we multiplied by our own heat capacities. For 19 oxide and nitride films the median was 0.8 too, but that range was 0.5 to 1.6, and it predicted the changes between one laboratory's films no better than assuming none. In–Zn and In–Ga–Zn oxides read 0.45 to 0.75, and no oxide of Hf or Zr could be checked. Other temperatures are nearly unchecked, and the cold values can be much lower still, as Si₃N₄'s was at 100 K.", "at_300_k_w_per_m_k": 0.694, "along_x_y_and_z_at_300_k_w_per_m_k": [0.645, 0.809, 0.628], "by_temperature_w_per_m_k": {"100 K": 0.342, "150 K": 0.477, "200 K": 0.573, "250 K": 0.642, "300 K": 0.694, "400 K": 0.763, "500 K": 0.805, "600 K": 0.832}}, "dielectric_response": {"method": "Perturbation theory in r²SCAN+rVV10 by our DFT code, on a shifted 2×2×2 mesh, with the ions' part from the harmonic modes at Γ. One soft mode can dominate that part in a cell.", "known_error": "These weren't themselves checked against measurements. In 356 oxide cells both constants were a median 2% above those of a method in VASP, whose static constant erred by about 25% against measured oxides. That one was 1.6 to 1.8 times too high for five of nine films with much La or Zr, and only 0.4 to 0.6 of the four highest measured constants, those of Nb₂O₅, SrTa₂O₆, LaLuO₃ and a bismuth borate.", "electronic_dielectric_constant": 3.25, "static_dielectric_constant": 12.2, "mean_born_charges_e": {"Al": 2.68, "La": 4.02, "N": -2.31, "O": -2.0, "Si": 3.18}}, "run_times": ["r²SCAN+rVV10 relaxation, perturbation theory with a field and Allen–Feldman sums in our DFT code (101 atoms): 493 s on 16 vCPUs (AMD EPYC)."]}